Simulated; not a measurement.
{"title": "H₂O breaking the last Si–Si back bond of (*Si)Si(OH)₃, with a second H₂O as the proton's relay, on Si(100)-(2×1), with one H on each dimer atom (after 2 H₂O)", "sort": "cleavage of the last back bond", "process": "chemical etching, by neutral molecules or atoms in a vacuum, with no ions, light or solvent", "equation": "(*Si)Si(OH)₃ + H₂O(g) + H₂O(g) → *SiH + H₂O(g) + Si(OH)₄(g)", "notation": "A star marks an atom that is bound to the rest of the solid, a dot a dangling bond, and (g) one molecule or atom in the gas.", "surface": "Si(100)-(2×1), with one H on each dimer atom. On the reacting Si atom, OH took the place of H. The surface had already been through (*Si)₂(*SiH)Si(OH) + H₂O(g) → (*Si)₂Si(OH)₂ + *SiH₂. Then came (*Si)₂Si(OH)₂ + H₂O(g) → (*Si)Si(OH)₃ + *SiH. Each earlier step gave the lowest such product that a search found, whatever its barrier.", "molecules": ["H₂O, water"], "series": [{"series": "A molecule breaks one of a surface atom's bonds (the etchant: H₂O; the surface: Si(100)-(2×1), with one H on each dimer atom; the site: 1; the bond: to *Si (a back bond); the atom's end groups: (OH)₃; the atom's bonds to the solid: 1; the earlier steps: 2 × H₂O)", "what_changes": "the proton's relay", "here": "H₂O"}, {"series": "A molecule breaks one of a surface atom's bonds (the etchant: H₂O; the proton's relay: H₂O; the atom's end groups: (OH)₃; the atom's bonds to the solid: 1; the earlier steps: 2 × H₂O; the kind of bond: one to the solid)", "what_changes": "the surface and its site", "here": "Si(100)-(2×1), with one H on each dimer atom; site 1; (*Si)Si(OH)₃; bond to *Si (a back bond)"}, {"series": "A molecule breaks one of a surface atom's bonds (the etchant: H₂O; the proton's relay: H₂O; the surface: Si(100)-(2×1), with one H on each dimer atom; the site: 1; the atom's end groups at first: (OH); the kind of bond: one to the solid; the earlier steps' gas: H₂O)", "what_changes": "the number of earlier steps on that atom, and where an atom has unlike bonds the one that breaks", "here": "2, (*Si)Si(OH)₃, bond to *Si (a back bond)"}], "method": {"slab": "The slab was cut from the bulk crystal, with 7 atomic layers and an H-capped back. The lowest 2 layers and their H are held. For this record DFT relaxed all but the 32 held atoms of the slab's 87 (Si₅₆H₂₈O₃), in a periodic cell of 10.87 by 10.87 Å at 90° (1.18 nm²) that is 27.5 Å high.", "dft": "Plane-wave PAW DFT, with a cutoff of 540 eV (around which the plane waves fade out), a 2×2 mesh of k-points shifted from Γ by 0.5 and 0.5 of a step, Gaussian smearing of 0.01 eV and a dipole correction. Each gas is one molecule in a box, at the same cutoff. Structures were converged on r²SCAN+rVV10's own forces, to 0.03 eV/Å unless a doubt says otherwise, by our optimiser, in which a learned potential only chooses the next point. Each energy is then a single point with a search for lower electronic states, magnetic ones included. The values in HSE06-D3(BJ), rev-vdW-DF2, RPBE and ωB97M-V are such single points on r²SCAN+rVV10's structures, and not those methods' own minima or saddles. RPBE has no dispersion term, so can put a state that dispersion binds, as it does a large adsorbed molecule, far too high.", "search": "Paths were searched with the potential PET-MAD (PET-MAD-S 1.6, learned from r²SCAN without spin), with D3(BJ) added. From 1 choice of reacting atoms it relaxed 179 poses with the bonds half made, tried to climb from 34 of them to saddles, and drove the bonds from 42 other starts, and found 6 paths, repeats included. 3 of the lowest paths were then tried in DFT. The record gives one that runs downhill from the gas if there is one, and otherwise the lowest, preferring those without side reactions. Each saddle has a negative curvature in DFT, and was followed down on both sides. A lower path, or another reaction altogether, may exist. Any barrier between the gas and the path's start wasn't searched for in DFT. Beside those counts, a second search from 40 new starts, with another learned potential, offered DFT no further path. The lowest product was also sought by a second search, from new starts. Adsorbed forms were then sought again, by 236 relaxations on PET-MAD, this time also keeping those in which a proton passes to a base. DFT relaxed none of the new forms.", "clusters": "A value “on a cluster” is the slab's in ωB97M-V, plus the named method's less ωB97M-V's on H16O5Si5, which is cut from each structure around the reacting atoms, with H on its 8 cut bonds. A gas is its own cluster. Those runs are the DFT code's, all-electron and scalar-relativistic, with the functionals in x2c-TZVPPall with added diffuse functions, and with no counterpoise correction. CCSD(T) is on restricted Hartree–Fock orbitals, with a frozen core and frozen natural orbitals, in x2c-TZVPPall, and MP2 adds the step to x2c-QZVPPall with diffuse functions, without extrapolating. Whatever the cluster leaves out, such as most of a molecule's binding by dispersion, stays the hybrid's. As a test of the cut, the change from r²SCAN+rVV10 to ωB97M-V in the barrier differs by 0.09 eV between cluster and slab, or 8% of that value.", "zero_point_terms": "They are harmonic, from the vibrations of 18 atoms at and around the reacting bonds, with all the others held.", "warnings": "The optimiser's points go through the program's interface for dynamics, which can warn of a trajectory's energy whenever the search jumps to an unrelated structure. A real change of electronic state at a given structure shows against its single point, and is then listed as a doubt."}, "known_errors": ["Where 17 saddles from the same search were set against experiments, mostly for small molecules on silicon and metals, r²SCAN+rVV10's energy from the gas was off by 0.38 eV on average (70% of their mean size), and too low in 16. Against seven measured activation energies of eliminations from silanes, halodisilanes and germanes in the gas, r²SCAN+rVV10 with zero-point terms was off by 0.18 eV on average (8%), and missed our mark on the changes between like reactions (0.28 eV off, or about 100% of their mean size). On those molecules ωB97M-V (7%) and CCSD(T) (5%) met our marks. The highest step of one atom's removal didn't predict the measured activation energies of eight whole etches of Si and SiO₂, and missed our mark. Three of those, all by halogens or their atoms, had a stage for which no path to a stable product was found, and the other five were off by 0.8 eV on average (about 80%).", "In a random 44 steps with a whole barrier, a harder search from another seed moved that by a mean 0.04 eV (3%), and lowered no highest saddle by over 0.05 eV, but in two it found only a barrier 0.3 or 0.5 eV (5 or 48%) higher. Of eight with a partial or stray path, it lowered one by 1.05 eV (75% of those barriers' mean). Of 11 with no barrier, it gave a saddle in one. ", "Energies are electronic ones, extrapolated to no smearing, with no zero-point, thermal or entropy terms and no spin–orbit coupling. They hold for this slab and coverage, and the slab's size wasn't varied for this case.", "A lower adsorbed form may still lie nearby. ", "A surface that earlier steps prepared may not be in its lowest form. ", "The earlier steps leave the group in a pit, where its neighbours' new atoms can press on it, and its leaving relieves that strain. "], "doubts": ["This is the flat monohydride, whereas a wafer that was last cleaned in HF is rougher and richer in H.", "Some of these results are doubtful; see the notes after them."], "reacting_bonds": {"mechanism_searched": "The reacting Si atom gains OH, and the Si atom from which it parts gains H. The proton goes by way of a second H₂O, which takes it and gives up one of its own.", "site_and_mechanism": "by a relay", "bonds_to_form": ["Si49–O88", "O91–H89", "Si48–H92"], "bonds_to_break": ["O88–H89", "O91–H92", "Si49–Si48"]}, "outcome": "One saddle was found on the path.", "values": [{"quantity": "barrier", "definition": "The energy of the saddle less that of the adsorbed complex. The path itself starts 0.75 eV above the latter, and no barrier between those two was calculated.", "eV": {"r²SCAN+rVV10": 1.13, "CCSD(T) on a cluster": 1.39, "HSE06-D3(BJ)": 1.21, "rev-vdW-DF2": 1.22, "RPBE": 1.2, "ωB97M-V": 1.28}, "agreement": "The slab's 4 methods with dispersion span 0.15 eV, or 13% of r²SCAN+rVV10's value.", "zero_point_term_to_add_eV": {"r²SCAN+rVV10": -0.06}}, {"quantity": "saddle's energy from the gas", "definition": "The energy of the saddle less that of the reactants apart. It's negative where the saddle lies below the gas's level.", "eV": {"r²SCAN+rVV10": 0.11, "CCSD(T) on a cluster": 0.45, "HSE06-D3(BJ)": 0.23, "rev-vdW-DF2": 0.24, "RPBE": 0.75, "ωB97M-V": 0.33}, "agreement": "The slab's 4 methods with dispersion agree on the sign, and span 0.22 eV, or 200% of r²SCAN+rVV10's value. RPBE, without dispersion, has the same sign as r²SCAN+rVV10.", "zero_point_term_to_add_eV": {"r²SCAN+rVV10": 0.15}}, {"quantity": "reverse barrier", "definition": "The energy of the saddle less that of the path's end.", "eV": {"r²SCAN+rVV10": 1.98, "CCSD(T) on a cluster": 2.3, "HSE06-D3(BJ)": 1.89, "rev-vdW-DF2": 1.93, "RPBE": 2.27, "ωB97M-V": 2.21}, "agreement": "The slab's 4 methods with dispersion span 0.32 eV, or 16% of r²SCAN+rVV10's value.", "zero_point_term_to_add_eV": {"r²SCAN+rVV10": 0.04}}, {"quantity": "adsorption energy", "definition": "The energy of the adsorbed complex less that of the reactants apart. It's negative where the gas binds, before it reacts. Only places near the reacting sites were searched.", "eV": {"r²SCAN+rVV10": -1.03, "CCSD(T) on a cluster": -0.93, "HSE06-D3(BJ)": -0.98, "rev-vdW-DF2": -0.98, "RPBE": -0.45, "ωB97M-V": -0.95}, "agreement": "The slab's 4 methods with dispersion agree on the sign, and span 0.08 eV, or 8% of r²SCAN+rVV10's value. RPBE, without dispersion, has the same sign as r²SCAN+rVV10.", "zero_point_term_to_add_eV": {"r²SCAN+rVV10": 0.2}}, {"quantity": "reaction energy", "definition": "The energy of the products apart less that of the reactants apart. It's negative where the step releases energy. The surface after was relaxed from this path's end, and may not be in its lowest form.", "eV": {"r²SCAN+rVV10": -1.1, "CCSD(T) on a cluster": -1.1, "HSE06-D3(BJ)": -0.88, "rev-vdW-DF2": -0.99, "RPBE": -1.63, "ωB97M-V": -1.09}, "agreement": "The slab's 4 methods with dispersion agree on the sign, and span 0.22 eV, or 20% of r²SCAN+rVV10's value. RPBE, without dispersion, has the same sign as r²SCAN+rVV10.", "zero_point_term_to_add_eV": {"r²SCAN+rVV10": -0.01}}, {"quantity": "reaction energy before anything leaves", "definition": "The energy of the path's end less that of the reactants apart.", "eV": {"r²SCAN+rVV10": -1.88, "CCSD(T) on a cluster": -1.85, "HSE06-D3(BJ)": -1.66, "rev-vdW-DF2": -1.69, "RPBE": -1.52, "ωB97M-V": -1.88}, "agreement": "The slab's 4 methods with dispersion agree on the sign, and span 0.22 eV, or 12% of r²SCAN+rVV10's value. RPBE, without dispersion, has the same sign as r²SCAN+rVV10.", "zero_point_term_to_add_eV": {"r²SCAN+rVV10": 0.11}}, {"quantity": "desorption energy of what leaves", "definition": "The energy of the products apart less that of the path's end. It includes the surface's relaxation afterwards, and no barrier to it was searched for.", "eV": {"r²SCAN+rVV10": 0.78, "CCSD(T) on a cluster": 0.75, "HSE06-D3(BJ)": 0.78, "rev-vdW-DF2": 0.69, "RPBE": -0.11, "ωB97M-V": 0.78}, "agreement": "The slab's 4 methods with dispersion agree on the sign, and span 0.09 eV, or 12% of r²SCAN+rVV10's value. RPBE, without dispersion, has the opposite sign to r²SCAN+rVV10.", "zero_point_term_to_add_eV": {"r²SCAN+rVV10": -0.12}}], "rate_constants": {"about": "log₁₀ of rates in s⁻¹ over one saddle at one site, by harmonic transition-state theory. Each takes its method's energies, and r²SCAN+rVV10's quantum vibrations of the atoms that the zero-point terms cover, with those under 50 cm⁻¹ raised to that. The spread is that of the methods with dispersion. It isn't the whole error, since tunnelling, other paths, anharmonic motion and the other atoms' entropy are left out. None is given where a barrier is too low for the theory, or from a molecule that the method binds by under 3kT. They haven't been checked against measurements, and aren't rates of growth or etching.", "tables": [{"of": "From the adsorbed complex over the saddle. The molecule can desorb instead, so this doesn't rank gases by how readily they react.", "rates": [{"celsius": 25, "log10_per_second": {"r²SCAN+rVV10": -5.8, "CCSD(T) on a cluster": -10.1, "HSE06-D3(BJ)": -7.0, "rev-vdW-DF2": -7.3, "RPBE": -6.9, "ωB97M-V": -8.2}, "spread_in_decades": 4.3}, {"celsius": 250, "log10_per_second": {"r²SCAN+rVV10": 2.0, "CCSD(T) on a cluster": -0.5, "HSE06-D3(BJ)": 1.3, "rev-vdW-DF2": 1.1, "RPBE": 1.3, "ωB97M-V": 0.6}, "spread_in_decades": 2.5}, {"celsius": 600, "log10_per_second": {"r²SCAN+rVV10": 6.1, "CCSD(T) on a cluster": 4.6, "HSE06-D3(BJ)": 5.6, "rev-vdW-DF2": 5.6, "RPBE": 5.7, "ωB97M-V": 5.2}, "spread_in_decades": 1.5}]}, {"of": "Backwards from the path's end over the saddle. The molecule can desorb instead, so this doesn't rank gases by how readily they react.", "rates": [{"celsius": 25, "log10_per_second": {"r²SCAN+rVV10": -22.6, "CCSD(T) on a cluster": -28.0, "HSE06-D3(BJ)": -21.0, "rev-vdW-DF2": -21.6, "RPBE": null, "ωB97M-V": -26.3}, "spread_in_decades": 7.0}, {"celsius": 250, "log10_per_second": {"r²SCAN+rVV10": -8.1, "CCSD(T) on a cluster": -11.1, "HSE06-D3(BJ)": -7.2, "rev-vdW-DF2": -7.5, "RPBE": null, "ωB97M-V": -10.2}, "spread_in_decades": 3.9}, {"celsius": 600, "log10_per_second": {"r²SCAN+rVV10": -0.4, "CCSD(T) on a cluster": -2.3, "HSE06-D3(BJ)": 0.1, "rev-vdW-DF2": -0.1, "RPBE": null, "ωB97M-V": -1.7}, "spread_in_decades": 2.4}]}]}, "notes": ["Where two minima follow each other on the path, the saddle between them wasn't located. They can differ in conformation or in bonding.", "O91–H92 parted between intermediate 1 and the path's end, along a rough scan that rose by 0.02 eV at most and stayed below the highest saddle.", "A separate search over sites and conformers found no product of this equation alone that lies more than 0.05 eV below this path's.", "The first search's path had its top at +0.11 eV from the reactants apart in r²SCAN+rVV10, and a saddle at which none of the step's bonds was clearly changing. So the search was repeated from another seed. That gave a path whose saddles and end reach +0.07 eV, and whose reaction energy, with any further reactions, is -1.10 eV. It was less sound or not clearly better, so this record gives the first. The first's reaction energy is -1.10 eV."], "states": {"about": "All of these are r²SCAN+rVV10's, unless a key names another method. An atom's number is its place in the cell, and a bonded neighbour is any atom within about 1.3 times the sum of the covalent radii, which at a saddle can be a mere contact. Energies count from the surface before the step, with any arriving gas far away. An imaginary wavenumber is from DFT's curvature along a direction that the optimiser's model gave, so its size is a lower limit. Stiff vibrations are the harmonic ones above 1300 cm⁻¹, of the atoms around the reacting bonds alone. Bader's charges are left out where their basins were doubtful, and on a slab with covalent bonds between like atoms, where their signs can mislead. Löwdin's are on another scale, and are too positive by the electrons that their orbitals miss, as their mean shows. A slab's gap and edges are those of the whole thin slab at its k-points, surface states and underside included, so they aren't the material's own. Those points omit Γ, so they can overstate even the slab's gap, and serve only to compare states. Where a molecule has no bound empty level, its LUMO is a state of its box. The dipole is the whole cell's, and is positive where its positive end is on top.", "in_order": [{"state": "the surface before the step", "is": "a minimum", "lengths_Å": {"Si49–Si48": 2.36}, "stiff_vibrations_per_cm": [2129, 3738, 3748, 3839], "bonded_neighbours_Å": {"Si48": "Si49 2.36, Si56 2.36, Si33 2.37, Si36 2.38", "Si49": "O82 1.63, O85 1.64, O80 1.64, Si48 2.36"}, "loewdin_charges_e": {"Si48": -0.09, "Si49": 1.49, "mean of all atoms": 0.04}, "gap_eV": {"r²SCAN+rVV10": 1.79, "HSE06-D3(BJ)": 2.23}, "band_edges_from_the_vacuum_eV": {"r²SCAN+rVV10": {"highest_filled": -5.3, "lowest_empty": -3.51}, "HSE06-D3(BJ)": {"highest_filled": -5.57, "lowest_empty": -3.34}}, "dipole_e_Å": 0.0}, {"state": "the first arriving gas", "is": "a molecule of H₂O", "lengths_Å": {"O88–H89": 0.96}, "stiff_vibrations_per_cm": [1642, 3811, 3913], "bonded_neighbours_Å": {"O88": "H89 0.96, H90 0.96", "H89": "O88 0.96"}, "loewdin_charges_e": {"O88": -0.73, "H89": 0.43, "mean of all atoms": 0.04}, "homo_lumo_gap_eV": {"r²SCAN+rVV10": 7.22, "HSE06-D3(BJ)": 7.97}}, {"state": "the second arriving gas", "is": "a molecule of H₂O", "lengths_Å": {"O91–H92": 0.96}, "stiff_vibrations_per_cm": [1642, 3811, 3913], "bonded_neighbours_Å": {"O91": "H92 0.96, H93 0.96", "H92": "O91 0.96"}, "loewdin_charges_e": {"O91": -0.73, "H92": 0.43, "mean of all atoms": 0.04}, "homo_lumo_gap_eV": {"r²SCAN+rVV10": 7.22, "HSE06-D3(BJ)": 7.97}}, {"state": "the adsorbed complex", "is": "a minimum off the path, the lowest that was found with the gas whole, which may lie at another site", "energy_eV": -1.03, "lengths_Å": {"O91–H89": 1.76, "O88–H89": 0.98, "O91–H92": 0.96, "O88–H81": 1.63, "H93–O82": 1.86}, "bonded_neighbours_Å": {"H81": "O80 1.00", "O82": "H84 0.96, Si49 1.67", "O88": "H90 0.96, H89 0.98", "H89": "O88 0.98", "O91": "H92 0.96, H93 0.98", "H92": "O91 0.96", "H93": "O91 0.98"}, "loewdin_charges_e": {"H81": 0.39, "O82": -0.74, "O88": -0.69, "H89": 0.4, "O91": -0.7, "H92": 0.43, "H93": 0.4, "mean of all atoms": 0.04}, "gap_eV": {"r²SCAN+rVV10": 1.8, "HSE06-D3(BJ)": 2.24}, "dipole_e_Å": 0.17}, {"state": "the path's start", "is": "a minimum", "energy_eV": -0.28, "lengths_Å": {"Si49–O88": 1.97, "O91–H89": 1.66, "Si48–H92": 4.68, "O88–H89": 1.0, "O91–H92": 0.97, "Si49–Si48": 2.55}}, {"state": "the saddle", "is": "a saddle", "energy_eV": 0.11, "lengths_Å": {"Si49–O88": 1.77, "O91–H89": 1.37, "Si48–H92": 4.53, "O88–H89": 1.1, "O91–H92": 0.98, "Si49–Si48": 3.48}, "angles_deg": {"H89–O88–Si49": 104, "Si48–Si49–O88": 150, "O88–H89–O91": 166, "H92–O91–H89": 97, "O91–H92–Si48": 122, "Si49–Si48–H92": 41}, "imaginary_wavenumber_per_cm": 66, "bonded_neighbours_Å": {"Si48": "Si56 2.35, Si36 2.36, Si33 2.38", "Si49": "O85 1.60, O80 1.61, O82 1.62, O88 1.77", "O88": "H90 0.97, H89 1.10, Si49 1.77", "H89": "O88 1.10", "O91": "H93 0.97, H92 0.98", "H92": "O91 0.98"}, "loewdin_charges_e": {"Si48": -0.34, "Si49": 1.81, "O88": -0.63, "H89": 0.4, "O91": -0.61, "H92": 0.44, "mean of all atoms": 0.04}, "gap_eV": {"r²SCAN+rVV10": 1.28, "HSE06-D3(BJ)": 1.69}, "dipole_e_Å": 0.97}, {"state": "intermediate 1", "is": "a minimum", "energy_eV": -0.26, "lengths_Å": {"Si49–O88": 1.7, "O91–H89": 1.11, "Si48–H92": 3.35, "O88–H89": 1.32, "O91–H92": 0.99, "Si49–Si48": 4.34}}, {"state": "the path's end", "is": "a minimum", "energy_eV": -1.88, "lengths_Å": {"Si49–O88": 1.64, "O91–H89": 0.97, "Si48–H92": 1.48, "O88–H89": 2.29, "O91–H92": 2.72, "Si49–Si48": 5.9}, "bonded_neighbours_Å": {"Si48": "H92 1.48, Si56 2.34, Si36 2.35, Si33 2.36", "Si49": "O85 1.62, O82 1.63, O88 1.64, O80 1.64", "O88": "H90 0.96, Si49 1.64", "H89": "O91 0.97", "O91": "H93 0.97, H89 0.97", "H92": "Si48 1.48"}, "loewdin_charges_e": {"Si48": 0.13, "Si49": 1.84, "O88": -0.78, "H89": 0.42, "O91": -0.71, "H92": -0.05, "mean of all atoms": 0.04}, "gap_eV": {"r²SCAN+rVV10": 1.83, "HSE06-D3(BJ)": 2.27}, "dipole_e_Å": 0.22}, {"state": "the surface after the step", "is": "a minimum", "lengths_Å": {"Si48–H92": 1.48}, "stiff_vibrations_per_cm": [2162, 2203], "bonded_neighbours_Å": {"Si48": "H92 1.48, Si56 2.34, Si36 2.35, Si33 2.37", "H92": "Si48 1.48"}, "loewdin_charges_e": {"Si48": 0.13, "H92": -0.06, "mean of all atoms": 0.04}, "gap_eV": {"r²SCAN+rVV10": 1.83, "HSE06-D3(BJ)": 2.27}, "band_edges_from_the_vacuum_eV": {"r²SCAN+rVV10": {"highest_filled": -5.27, "lowest_empty": -3.44}, "HSE06-D3(BJ)": {"highest_filled": -5.52, "lowest_empty": -3.24}}, "dipole_e_Å": 0.03}, {"state": "the first leaving gas", "is": "a molecule of H₂O", "lengths_Å": {"O91–H89": 0.96}, "stiff_vibrations_per_cm": [1642, 3813, 3915], "bonded_neighbours_Å": {"H89": "O91 0.96", "O91": "H89 0.96, H93 0.96"}, "loewdin_charges_e": {"H89": 0.43, "O91": -0.73, "mean of all atoms": 0.04}, "homo_lumo_gap_eV": {"r²SCAN+rVV10": 7.22, "HSE06-D3(BJ)": 7.97}}, {"state": "the second leaving gas", "is": "a molecule of SiH₄O₄", "lengths_Å": {"Si49–O88": 1.63}, "stiff_vibrations_per_cm": [3884, 3885, 3887, 3888], "bonded_neighbours_Å": {"Si49": "O85 1.63, O88 1.63, O82 1.63, O80 1.63", "O88": "H90 0.96, Si49 1.63"}, "loewdin_charges_e": {"Si49": 1.87, "O88": -0.79, "mean of all atoms": 0.05}, "homo_lumo_gap_eV": {"r²SCAN+rVV10": 7.24, "HSE06-D3(BJ)": 7.96}}]}, "structures": {"about": "Positions in Å of the reacting groups and the atoms that hold them, with the vacuum along +z. The minima and saddles are r²SCAN+rVV10's. The slab is periodic in its plane, so two bonded atoms may be printed a cell apart.", "the path's start": "Si33 -0.03 5.39 12.51; Si36 2.72 2.85 12.42; Si48 1.35 4.09 13.96; Si49 1.41 5.28 16.22; Si56 0.45 2.10 14.90; O80 -0.23 5.04 16.42; H81 -0.68 4.54 15.73; O82 2.41 4.20 17.00; H84 2.98 3.69 16.42; O85 1.84 6.81 15.81; H87 2.10 6.90 14.89; O88 1.29 6.07 18.02; H89 0.95 5.35 18.63; H90 0.65 6.79 18.01; O91 0.69 3.81 19.20; H92 1.39 3.49 18.61; H93 -0.12 3.53 18.77", "the saddle": "Si33 0.03 5.38 12.50; Si36 2.70 2.81 12.35; Si48 1.49 4.12 13.89; Si49 1.59 5.53 17.07; Si56 0.47 2.22 14.85; O80 0.01 5.47 16.75; H81 -0.32 5.70 15.88; O82 2.52 4.21 16.95; H84 2.60 3.97 15.99; O85 2.28 6.96 16.87; H87 3.03 7.02 16.26; O88 1.38 5.36 18.82; H89 1.13 4.30 18.96; H90 0.68 5.93 19.18; O91 0.99 2.95 18.85; H92 1.73 2.80 18.22; H93 0.21 2.73 18.31", "the path's end": "Si33 -0.03 5.43 12.45; Si36 2.75 2.76 12.30; Si48 1.32 3.96 13.73; Si49 2.02 7.86 18.10; Si56 0.46 2.16 14.95; O80 0.76 6.91 18.53; H81 -0.11 7.20 18.23; O82 2.50 7.69 16.56; H84 2.74 6.77 16.35; O85 1.59 9.40 18.36; H87 1.99 10.07 17.78; O88 3.26 7.33 19.04; H89 3.24 5.25 18.08; H90 3.14 7.41 19.99; O91 2.70 4.91 17.36; H92 2.10 4.75 14.71; H93 1.80 4.99 17.70"}, "notes_on_the_results": {"doubts": ["The path's start lies 0.75 eV above the adsorbed complex. No path up to it was converged, so a higher saddle may lie there.", "At the saddle none of the step's own bonds is clearly forming or breaking: each is either well beyond a bond's length or little changed by the unstable mode, in which H87 moves most. So it's either a very loose saddle or that of another motion on the way, such as a group's turning. Values that rest on it are this path's, and a better path may lie lower."]}, "run_times": ["relaxations with the learned potential PET-MAD and D3(BJ), 2 runs (81 to 87 atoms): 64 to 280 s each on 8 vCPUs (AMD EPYC).", "r²SCAN+rVV10 relaxation, with the learned potential PET-MAD choosing the steps, 25 runs (81 to 93 atoms): 27 to 213 s each on 16 vCPUs (AMD EPYC, AMD EPYC 9755, Intel Xeon, Intel Xeon 6975P-C, Intel Xeon Platinum 8488C).", "r²SCAN+rVV10 single point, with a search for lower electronic states, 36 runs (81 to 93 atoms): 47 to 232 s each on 16 vCPUs (AMD EPYC, AMD EPYC 9755, Intel Xeon, Intel Xeon 6975P-C, Intel Xeon Platinum 8488C).", "search for the lowest product with the learned potential PET-MAD and D3(BJ), 4 runs (84 to 93 atoms): 148 to 268 s each on 16 vCPUs (AMD EPYC).", "r²SCAN+rVV10 relaxation of a molecule in the DFT code, with the learned potential PET-MAD choosing the steps, 6 runs (3 to 9 atoms): 9 to 147 s each on 8 vCPUs (AMD EPYC, Intel Xeon).", "r²SCAN+rVV10 single point of a molecule in the DFT code, with a search for lower electronic states, 6 runs (3 to 9 atoms): 13 to 58 s each on 8 vCPUs (AMD EPYC, Intel Xeon).", "search for the step's paths with the learned potential PET-MAD and D3(BJ), 2 runs (93 atoms): 12,953 to 18,728 s each on 16 vCPUs (AMD EPYC).", "starts for a second search with the learned potential PET-MAD and D3(BJ), 2 runs (93 atoms): 399 to 426 s each on 8 vCPUs (AMD EPYC).", "searches for saddles and their ends with a learned potential, and not DFT, 2 runs (93 atoms): 265 to 341 s each on one shared H100.", "r²SCAN+rVV10 search for saddles and their ends in the DFT code, with the learned potential PET-MAD choosing the steps, 2 runs (93 atoms): 1,400 to 2,189 s each on 16 vCPUs (AMD EPYC 9755, Intel Xeon).", "first guesses at the step's saddles with the learned potential PET-MAD and D3(BJ) (90 atoms): 346 s on 16 vCPUs (AMD EPYC).", "relaxations with a learned potential, and not DFT (81 atoms): 18 s on one shared H100.", "checks of the proposed structures with the learned potential PET-MAD and D3(BJ) (90 atoms): 53 s on 8 vCPUs (AMD EPYC).", "rev-vdW-DF2 single point of a molecule in the DFT code, with a search for lower electronic states, 4 runs (3 to 9 atoms): 9 to 30 s each on 8 vCPUs (AMD EPYC, Intel Xeon).", "RPBE single point of a molecule in the DFT code, with a search for lower electronic states, 4 runs (3 to 9 atoms): 6 to 16 s each on 8 vCPUs (AMD EPYC, Intel Xeon).", "HSE06-D3(BJ) single point of a molecule in the DFT code, with a search for lower electronic states, 4 runs (3 to 9 atoms): 11 to 29 s each on 8 vCPUs (AMD EPYC, Intel Xeon).", "ωB97M-V single point of a molecule in the DFT code, with a search for lower electronic states, 4 runs (3 to 9 atoms): 30 to 84 s each on 8 vCPUs (AMD EPYC, Intel Xeon).", "rev-vdW-DF2 single point, with a search for lower electronic states (87 atoms): 49 s on 16 vCPUs (Intel Xeon).", "RPBE single point, with a search for lower electronic states (87 atoms): 104 s on 16 vCPUs (Intel Xeon).", "HSE06-D3(BJ) single point, with a search for lower electronic states (87 atoms): 331 s on 16 vCPUs (Intel Xeon).", "ωB97M-V single point, with a search for lower electronic states (87 atoms): 2,728 s on 16 vCPUs (Intel Xeon).", "rev-vdW-DF2 single points on 4 structures in the DFT code, with a search for lower electronic states (93 atoms): 189 s on 16 vCPUs (AMD EPYC).", "RPBE single points on 4 structures in the DFT code, with a search for lower electronic states (93 atoms): 296 s on 16 vCPUs (Intel Xeon).", "HSE06-D3(BJ) single points on 4 structures in the DFT code, with a search for lower electronic states (93 atoms): 1,446 s on 16 vCPUs (Intel Xeon).", "ωB97M-V single points on 4 structures in the DFT code, with a search for lower electronic states (93 atoms): 9,396 s on 16 vCPUs (Intel Xeon).", "r²SCAN+rVV10 force constants by finite differences in the DFT code, 11 runs (81 to 93 atoms): 299 to 1,762 s each on 16 vCPUs (AMD EPYC, AMD EPYC 9755, Intel Xeon, Intel Xeon 6975P-C).", "r²SCAN+rVV10 force constants by finite differences in the DFT code, 4 runs (3 to 9 atoms): 32 to 176 s each on 8 vCPUs (AMD EPYC, Intel Xeon).", "rev-vdW-DF2 single points on 6 structures in the DFT code, with a search for lower electronic states (93 atoms): 295 s on 16 vCPUs (AMD EPYC).", "RPBE single points on 6 structures in the DFT code, with a search for lower electronic states (93 atoms): 471 s on 16 vCPUs (Intel Xeon).", "HSE06-D3(BJ) single points on 6 structures in the DFT code, with a search for lower electronic states (93 atoms): 111 s on one H100.", "ωB97M-V single points on 6 structures in the DFT code, with a search for lower electronic states (93 atoms): 226 s on one H100.", "search for adsorbed complexes with the learned potential PET-MAD and D3(BJ), 2 runs (93 atoms): 963 to 1,167 s each on 16 vCPUs (AMD EPYC).", "single points of a molecule or a capped cluster in HSE06-D3(BJ), ωB97M-V, r²SCAN+rVV10, in a triple-zeta basis, in the DFT code, 8 runs (3 to 26 atoms): 2 to 81 s each on 8 vCPUs (AMD EPYC, AMD EPYC 9755, Intel Xeon).", "CCSD(T) of a molecule or a capped cluster in a triple-zeta basis, with MP2 in a quadruple-zeta one, in the DFT code (20 atoms): 126 s on 16 vCPUs (Intel Xeon 6975P-C).", "CCSD(T) of a molecule or a capped cluster in a triple-zeta basis, with MP2 in a quadruple-zeta one, in the DFT code, 4 runs (3 to 14 atoms): 2 to 130 s each on 8 vCPUs (AMD EPYC, AMD EPYC 9755, Intel Xeon).", "CCSD(T) of a molecule or a capped cluster in a triple-zeta basis, with MP2 in a quadruple-zeta one, in the DFT code, 3 runs (26 atoms): 66 to 159 s each on 32 vCPUs (AMD EPYC, Intel Xeon)."]}